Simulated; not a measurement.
{"formula": "BaAg2SiSe2S2", "space_group": "C2", "property": "electric field gradients and quadrupole couplings", "method": {"name": "r²SCAN+rVV10", "program": "dft", "known_error": "In our tests on 74 crystals, 83 quadrupole couplings of various elements lay typically 10% from the measured ones, and within 25% four times in five, though small ones can be far off."}, "notes": ["The gradients are for atoms at rest. Vzz is the tensor's principal value of largest size. A coupling is the size of eQVzz/h, for the isotope's tabulated quadrupole moment Q (Stone, IAEA, INDC(NDS)-0833, 2021).", "The remaining notes are on the crystal's structure and ground state.", "r²SCAN+rVV10 puts Cu's and Ag's filled d levels too high, so such a compound's gap is typically 0.6 to 1.1 eV too narrow, and can close."], "caution": "Some of these results are doubtful; see the notes after them.", "values": {"sites": {"Ag": {"Vzz_1e21_V_per_m2": -12.0, "asymmetry": 0.69}, "Ba": {"Vzz_1e21_V_per_m2": -3.69, "asymmetry": 0.42, "isotope": "137Ba", "quadrupole_coupling_size_MHz": 21.0, "highest_NQR_line_MHz": 10.8}, "Si": {"Vzz_1e21_V_per_m2": 0.98, "asymmetry": 0.4}, "Se": {"Vzz_1e21_V_per_m2": 22.0, "asymmetry": 0.85}, "S": {"Vzz_1e21_V_per_m2": 9.49, "asymmetry": 0.81, "Vzz_axis": "towards a neighbouring Si", "isotope": "33S", "quadrupole_coupling_size_MHz": 15.9, "highest_NQR_line_MHz": 8.78}}}, "structure": {"cell": {"a": 10.512, "b": 7.022, "c": 6.848, "beta": 129.98}, "sites": [["Ag", "4c", 0.1968, 0, 0.2116], ["Ba", "2a", 0, 0.4939, 0], ["Si", "2b", 0, 0.017, 0.5], ["Se", "4c", 0.1518, 0.817, 0.8416], ["S", "4c", 0.1547, 0.1906, 0.4742]], "relaxed_in": "r²SCAN+rVV10", "starting_structure": "a calculated one from the Open Quantum Materials Database"}, "ground_state": {"method": "r²SCAN+rVV10", "program": "dft", "energy_above_hull_meV_per_atom": 12, "magnetic_order": "none"}, "notes_on_the_results": {"notes": ["By Löwdin's projections, S's p orbital along the axis of Vzz holds 1.37 electrons, and the two across it 1.70 each on average. These counts move charge from anions to cations, so they compare only between sites with like neighbours, and to about 0.03 electron. In our tests such counts followed large changes of a gradient, but not always those of about 10%.", "Where the asymmetry is near 1, Vzz's sign and axis say little."]}, "run_times": {"this_property": ["r²SCAN+rVV10 single point with electric field gradients (8 atoms, 192 k-points): 33 s on 4 vCPUs (AMD EPYC).", "r²SCAN+rVV10 single point (8 atoms, 192 k-points): 44 s on 4 vCPUs (AMD EPYC).", "Together these used 5.1 vCPU-minutes."]}}